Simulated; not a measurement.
{"formula": "Ca2PF", "space_group": "Pmmn", "property": "lattice thermal conductivity", "of": {"temperature_K": 600}, "method": {"name": "the phonons' Boltzmann equation with three-phonon, four-phonon and isotope scattering, and wave-like tunnelling between branches, on forces from r²SCAN", "program": "The DFT code, phono3py 4.13 and FourPhonon 1.3, with our own scripts for the force constants", "known_error": "In our test of r²SCAN near 300 K on 7 crystals with such strongly damped phonons, it was typically a factor of 1.4 from the measured value, and mostly too low."}, "notes": ["The crystal is taken as perfectly ordered, and any mixing of its elements on one kind of site, as in a solid solution, would usually lower the conductivity, and greatly if their masses differ widely.", "The conductivity is a mean over directions, for the perfect lattice as it is at 0 K, whether or not that survives to this temperature.", "The force constants were fitted to the forces in 140 randomly displaced supercells, with Born charges found by perturbation theory with r²SCAN.", "The strongest bonds set the cubic forces' share, which says little of a loosely held atom.", "The carriers' medians are weighted by the heat that each mode carries, and that of the free path needn't be the product of the other two. These medians follow whichever modes still carry the heat, so more scattering can raise them.", "Branches are counted from the lowest at each wavevector.", "The phonons' mesh has 1,125 wavevectors, and a listed mode's share of the heat is that of all its equivalent wavevectors together. The modes nearest Γ also stand for the longer waves that the mesh misses, so their shares, and those of the lowest frequencies, depend on the mesh. The four-phonon rates are sampled at random, so the lifetime and share of a mode that is scattered mostly that way can be far off.", "Tunnelling between branches is in the conductivity, and is left out of the shares of the heat and of the medians.", "An element's sites are numbered in the order in which the structure lists them.", "Wavevectors q are in the reciprocal axes of the conventional cell.", "The remaining notes are on the crystal's structure and ground state.", "The gap in r²SCAN is typically 20 to 30% too narrow, by our tests."], "caution": "Some of these results are doubtful; see the notes after them.", "structure": {"origin_choice": 2, "cell": {"a": 3.884, "b": 4.278, "c": 10.206}, "sites": [["Ca", "2a", 0.25, 0.25, 0.1112], ["Ca", "2b", 0.25, 0.75, 0.3855], ["P", "2a", 0.25, 0.25, 0.8228], ["F", "2a", 0.25, 0.25, 0.4709]], "relaxed_in": "r²SCAN", "starting_structure": "a calculated one from the Alexandria database"}, "values": {"conductivity_W_per_m_K": 3.2, "conductivity_by_axis_W_per_m_K": {"a": 3.1, "b": 3.8, "c": 2.6}, "isotopically_pure_conductivity_W_per_m_K": 3.2, "conductivity_in_100_nm_grains_W_per_m_K": 2.7, "conductivity_by_axis_within_one_100_nm_grain_W_per_m_K": {"a": 2.8, "b": 3.2, "c": 2.2}, "frequency_below_which_heat_is_carried_in_100_nm_grains_cm-1": {"50%": 108, "90%": 233}, "percent_of_heat_by_the_lowest_three_branches_in_100_nm_grains": 52, "lattice_thermal_diffusivity_mm2_per_s": 1.7, "isochoric_heat_capacity_MJ_per_m3_K": 1.91, "heat_carriers": {"median_free_path_nm": 7.6, "median_speed_km_per_s": 3.2, "median_lifetime_ps": 2.1, "percent_of_heat_capacity_that_carries_half_the_heat": 2.6}, "frequency_below_which_heat_is_carried_cm-1": {"50%": 94, "90%": 219}, "percent_of_heat_by_frequency_cm-1": {"0 to 50": 25, "50 to 100": 27, "100 to 150": 23, "150 to 200": 13, "200 to 250": 6, "250 to 300": 5, "over 300": 1}, "percent_of_heat_by_branch": {"1": 19, "2": 22, "3": 17, "4": 4, "5": 8, "6": 5, "7 to 24": 25}, "modes_that_carry_the_most_heat": [{"branch": 2, "at": "q = (0, 1/15, 0)", "equivalent_wavevectors": 2, "frequency_cm-1": 20, "speed_km_per_s": 3.8, "lifetime_ps": 73, "percent_of_heat": 2.5}, {"branch": 2, "at": "q = (0, 0, 1/5)", "equivalent_wavevectors": 2, "frequency_cm-1": 24, "speed_km_per_s": 3.6, "lifetime_ps": 46, "percent_of_heat": 2.0}, {"branch": 3, "at": "q = (0, 1/15, 0)", "equivalent_wavevectors": 2, "frequency_cm-1": 34, "speed_km_per_s": 6.5, "lifetime_ps": 17, "percent_of_heat": 1.8}, {"branch": 3, "at": "q = (0, 1/15, 1/5)", "equivalent_wavevectors": 4, "frequency_cm-1": 54, "speed_km_per_s": 6.4, "lifetime_ps": 8.3, "percent_of_heat": 1.7}, {"branch": 3, "at": "q = (1/15, 0, 0)", "equivalent_wavevectors": 2, "frequency_cm-1": 40, "speed_km_per_s": 6.8, "lifetime_ps": 12, "percent_of_heat": 1.6}, {"branch": 2, "at": "q = (1/15, 1/15, 1/5)", "equivalent_wavevectors": 8, "frequency_cm-1": 41, "speed_km_per_s": 4.0, "lifetime_ps": 11, "percent_of_heat": 1.5}, {"branch": 3, "at": "q = (0, 0, 1/5)", "equivalent_wavevectors": 2, "frequency_cm-1": 39, "speed_km_per_s": 5.9, "lifetime_ps": 13, "percent_of_heat": 1.5}, {"branch": 2, "at": "q = (1/15, 1/15, 0)", "equivalent_wavevectors": 4, "frequency_cm-1": 32, "speed_km_per_s": 4.0, "lifetime_ps": 18, "percent_of_heat": 1.4}], "heat_capacity_weighted_anharmonic_linewidth_percent_of_frequency": 4.2, "that_linewidth_without_four_phonon_scattering_percent": 2.2, "cubic_forces_at_classical_thermal_displacements_percent_of_harmonic": 27, "four_phonon_percent_of_heat_carrying_phonons_scattering": 17, "tunnelling_percent_of_conductivity": 12}, "ground_state": {"method": "r²SCAN", "program": "dft", "energy_above_hull_meV_per_atom": 23, "magnetic_order": "none"}, "notes_on_the_results": {"notes": ["The conductivity would be 30% higher without four-phonon scattering, and 1% lower in the relaxation-time approximation.", "Our own correction for the longest sound waves, which phono3py's mesh samples poorly, gives 8% of the conductivity.", "The grains' walls are taken to scatter every phonon. The conductivity in grains includes 0.38 W/(m K) of tunnelling, which was calculated again with the walls' scattering added to the modes' widths. The values by axis within one grain include tunnelling.", "Tunnelling isn't calculated again for the mean values without four-phonon scattering and with one isotope of each element, but is held at 0.38 W/(m K).", "By the fitted force constants, the lowest optical mode at Γ is 97 cm⁻¹, moving the atoms mostly along a, with 79% of its kinetic energy on Ca (49% on Ca1 and 30% on Ca2) and 18% on F; and the lowest mode of the waves that double the cell, at q = (0, 0, 1/2), is 55 cm⁻¹, moving the atoms mostly along a, with 58% of its kinetic energy on Ca (53% on Ca2), 26% on F and 15% on P. A mode can be low because its atoms are heavy, so these shares needn't show which atom is held most loosely.", "At 600 K its phonons are strongly damped. Heat then also shifts their frequencies, which is left out, and can change the value by a third or more.", "A separate calculation of its harmonic spectrum, by frozen waves, found no imaginary mode at its own wavevectors."]}, "run_times": {"this_property": ["Drawing of randomly displaced supercells: 1 s on 4 vCPUs (Intel Xeon).", "r²SCAN single point, 110 runs: from 8 s (24 atoms, 12 k-points) to 30 s (40 atoms, 2×2×2 k-mesh) on 4 vCPUs (AMD EPYC), summing to 34 min.", "r²SCAN single point, 34 runs: from 7 s (40 atoms, 10 k-points) to 17 s (40 atoms, 18 k-points) on 16 vCPUs (AMD EPYC), summing to 6.2 min.", "r²SCAN DFPT permittivity and Born charges with their ground state (8 atoms, 144 k-points, 540-point k-mesh for the density and further k-points of its own for the field's response): 52 s on 16 vCPUs (AMD EPYC).", "phono3py and FourPhonon, phonon Boltzmann transport with three-phonon scattering and randomly sampled four-phonon processes, after a fit of force constants to given forces (8 atoms, 1,125 three-phonon q-points): 2.6 min on 16 vCPUs (AMD EPYC).", "Together these used 4.9 vCPU-hours."]}}